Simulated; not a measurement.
{"series": "CH3C(O)2CHCO*, on the clean faces of conductors", "what_changes": "the face", "about": "These values are gathered from the members' own records, and the series may have further members that aren't given here. A pair of members is compared in the methods that have both. The methods disagree on it if two put it in opposite orders, each by more than any stated margin, and it's otherwise too close to tell if one is within that margin. Signs are counted likewise. A percentage is null where the mean size is within the margin. Agreement between methods doesn't show that they're right.", "quantities": [{"quantity": "the energy of 4 CH4(g) + 3 H2O(g) → CH3C(O)2CHCO* + 9 H2(g), in eV", "methods_and_checks": ["Plane-wave PAW DFT. rev-vdW-DF2 made the structures and vibrations, from starts that learned potentials proposed, and r²SCAN+rVV10, optB88-vdW and RPBE are single points on those structures. optB88-vdW is close kin to rev-vdW-DF2, so their agreement shows little, and RPBE has no dispersion, so it binds large fragments too weakly. A star marks what is adsorbed. Each fragment is alone in its cell on a clean face, where a film that grows is crowded and rough. Energies are electronic, with no zero-point energy unless they say so. Against 9 binding energies of H, O and small molecules on Ru, Rh and Ir, derived from measurements, the mean absolute error was 0.33 eV (29% of the mean size) in rev-vdW-DF2, 0.49 (43%) in r²SCAN+rVV10, 0.33 (29%) in optB88-vdW and 0.29 (25%) in RPBE. In rev-vdW-DF2, all of them were too strong. RPBE's error is mostly that of NH₃ and two alkanes, which it binds too weakly or not at all. In rev-vdW-DF2, 7 differences between them of over 0.2 eV (0.61 on average) were 25% off, and 100% had the right sign. So rev-vdW-DF2 missed our pass mark (0.2 eV and 25%, with differences under 50% off and 85% right in sign). Trends between faces are barely tested. No measured case had a halogen, a precursor or a large ligand, or was on Mo or a compound."], "members": [{"member": "Ir(100)", "rev-vdW-DF2": 3.83, "r²SCAN+rVV10": 4.07, "optB88-vdW": 3.77, "RPBE": 6.36}, {"member": "Rh(100)", "rev-vdW-DF2": 4.09, "r²SCAN+rVV10": 4.32, "optB88-vdW": 3.97, "RPBE": 6.6}], "agreement": {"margin": 0.05, "all methods but RPBE": {"on_each_member's_sign": {"agree": 2, "disagree": 0}, "on_each_pair's_order": {"agree": 1, "disagree": 0}}, "all methods": {"on_each_member's_sign": {"agree": 2, "disagree": 0}, "on_each_pair's_order": {"agree": 1, "disagree": 0}}, "r²SCAN+rVV10 against rev-vdW-DF2": {"on_each_member's_sign": {"agree": 2, "disagree": 0}, "on_each_pair's_order": {"agree": 1, "disagree": 0}, "mean_difference": 0.235, "mean_absolute_difference_as_percent_of_the_mean_size": 5.9, "mean_absolute_difference_in_changes_between_members_as_percent_of_their_mean_size": 3.8}, "optB88-vdW against rev-vdW-DF2": {"on_each_member's_sign": {"agree": 2, "disagree": 0}, "on_each_pair's_order": {"agree": 1, "disagree": 0}, "mean_difference": -0.09, "mean_absolute_difference_as_percent_of_the_mean_size": 2.3, "mean_absolute_difference_in_changes_between_members_as_percent_of_their_mean_size": 23.1}, "RPBE against rev-vdW-DF2": {"on_each_member's_sign": {"agree": 2, "disagree": 0}, "on_each_pair's_order": {"agree": 1, "disagree": 0}, "mean_difference": 2.52, "mean_absolute_difference_as_percent_of_the_mean_size": 63.6, "mean_absolute_difference_in_changes_between_members_as_percent_of_their_mean_size": 7.7}}}]}